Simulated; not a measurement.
{"formula": "Zr2CoIrAs2", "space_group": "Pm", "property": "spin–orbit splittings at the band edges", "method": {"name": "r²SCAN with spin–orbit coupling", "program": "dft", "known_error": "In our tests on 11 semiconductors with no atom heavier than tellurium, r²SCAN's split-off energies were typically 5% under the measured ones (in Carrier and Wei, arXiv:cond-mat/0403409), while its gaps are usually too narrow, and its spin splittings have had only one test against measurement (Sakano et al., arXiv:1205.3005)."}, "notes": ["The bands, and so the gap, were made self-consistent with spin–orbit coupling, with no atom moved.", "Coordinates of k are in the reciprocal axes of the conventional cell.", "The remaining notes are on the crystal's structure and ground state.", "r²SCAN puts the magnetic metals Cr, Fe and Co too low in energy beside many of their compounds, so one that has been made can seem unstable, most of all where that element is among its competing phases.", "The gap in r²SCAN is typically 20 to 30% too narrow, by our tests."], "structure": {"cell": {"a": 7.327, "b": 4.216, "c": 13.997, "beta": 99.78}, "sites": [["Zr", "1a", 0, 0, 0], ["Zr", "1a", 0.2387, 0, 0.7501], ["Zr", "1a", 0.488, 0, 0.5035], ["Zr", "1a", 0.7461, 0, 0.2418], ["Zr", "1b", 0.0097, 0.5, 0.5059], ["Zr", "1b", 0.2449, 0.5, 0.2415], ["Zr", "1b", 0.5029, 0.5, 0.0057], ["Zr", "1b", 0.7641, 0.5, 0.7584], ["Co", "1a", 0.1851, 0, 0.5663], ["Co", "1a", 0.6884, 0, 0.0604], ["Co", "1a", 0.9402, 0, 0.8173], ["Co", "1b", 0.1855, 0.5, 0.0595], ["Ir", "1a", 0.4343, 0, 0.3108], ["Ir", "1b", 0.4382, 0.5, 0.8157], ["Ir", "1b", 0.6881, 0.5, 0.5671], ["Ir", "1b", 0.9361, 0.5, 0.3122], ["As", "1a", 0.1237, 0, 0.3805], ["As", "1a", 0.3707, 0, 0.1182], ["As", "1a", 0.6345, 0, 0.8802], ["As", "1a", 0.882, 0, 0.631], ["As", "1b", 0.1217, 0.5, 0.8798], ["As", "1b", 0.3674, 0.5, 0.6269], ["As", "1b", 0.6239, 0.5, 0.3766], ["As", "1b", 0.8737, 0.5, 0.1184]], "relaxed_in": "r²SCAN", "starting_structure": "a calculated one from the Open Quantum Materials Database"}, "values": {"r²SCAN_gap_without_the_coupling_eV": 1.2, "r²SCAN_gap_with_the_coupling_eV": 1.11, "valence_top_at": "Γ", "conduction_bottom_at": "near k = (0.49, 0.47, −0.01)", "valence_spin_splitting_meV": 0, "valence_spin_splitting_coefficient_α_eV_Å": "under 0.05", "conduction_spin_splitting_meV": 13, "conduction_spin_splitting_coefficient_α_eV_Å": 0.14}, "ground_state": {"method": "r²SCAN", "program": "dft", "energy_above_hull_meV_per_atom": 25, "magnetic_order": "none"}, "notes_on_the_results": {"notes": ["Without the coupling, the valence edge at Γ has three levels within 114 meV. With it, the second pair of levels there lies 104 meV lower than the first, and the third 209 meV lower. The closest fit to one threefold level has a split-off energy of 134 meV, with the reverse of the coupling's sign in p orbitals. That doesn't count as a value, since without the coupling another level lies only 86 meV beyond them, and may be among those pairs.", "Without the coupling, the conduction edge isn't a threefold level that lies clear of the other bands, so it gets no split-off energy.", "Spins at the valence edge: the band's two branches lie within 1 meV of each other. Near Γ they have no splitting that is linear in k, or one with a coefficient under 0.05 eV Å. The fit gives about 0.020, which is too small to be resolved here.", "Spins at the conduction edge: the band's two branches lie 13 meV apart. The edge lies 0.048 Å⁻¹ from the zone-boundary point k = (0.5, 0.5, 0), where time reversal makes them meet, and 3.2 meV lower than the band there. Near that point they part by 2αk, with a linear coefficient α of 0.14 eV Å along [0 1 0], 0.05 along [1 0 0], and next to nothing at right angles to both. The spins mix Rashba's pattern with Dresselhaus's. Their component along any one axis makes up at most 87% of their squared length, with each direction of k weighted by its splitting squared. Rashba's pattern makes up 29% of the spins' squared length, with the same weights."]}, "run_times": {"this_property": ["r²SCAN+SOC single point with band energies (24 atoms, 24 k-points, with a search for the band edges over many further k-points): 4.3 min on 16 vCPUs (AMD EPYC)."]}}